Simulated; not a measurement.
{"material": "amorphous Ni₇₆P₂₄", "nominal_atomic_percent": {"Ni": 76.0, "P": 24.0}, "how_its_cells_were_made": "The learned potential PET-MAD-S 1.6 cooled 6 melts of about 100 atoms (starting temperature 1600 to 1800 K) at 17 to 20 K/ps, with its pressure corrected to DFT's, to 45% of their starting temperature, and then to 300 K in a few ps. VASP, in r²SCAN at one k-point, with collinear spin from a ferromagnetic start, then relaxed each glass's atoms and volume at 0 K. So fast a quench leaves more disorder than a real glass has, and the composition may really crystallise or unmix.", "cell": "Number 5 of 6. One cell's values scatter about the glass's.", "atoms_in_the_cell": {"Ni": 76, "P": 24}, "structure": {"method": "A learned potential's quench, relaxed in r²SCAN by VASP.", "cubic_cell_side_angstrom": 10.27, "positions_angstrom": {"Ni": [[2.0, 7.48, 1.65], [5.48, 10.02, 5.09], [7.75, 6.07, 7.98], [7.37, 1.97, 6.89], [4.62, 4.32, 2.28], [9.31, 7.99, 7.3], [6.61, 4.57, 9.59], [8.03, 5.37, 4.1], [5.88, 10.08, 7.56], [7.01, 8.36, 6.14], [8.56, 4.48, 6.32], [8.62, 2.42, 4.55], [1.8, 4.25, 6.43], [8.19, 7.81, 2.95], [7.86, 10.25, 3.85], [2.28, 1.19, 2.42], [10.22, 9.08, 9.23], [9.81, 1.32, 2.57], [6.55, 9.29, 1.91], [8.9, 3.68, 2.51], [5.57, 0.17, 10.11], [7.24, 7.05, 0.73], [4.04, 8.68, 8.94], [0.75, 5.22, 1.76], [5.45, 2.6, 8.48], [7.4, 1.48, 9.3], [2.48, 3.9, 4.04], [4.1, 4.19, 9.95], [9.2, 8.41, 4.96], [6.49, 8.03, 8.82], [10.12, 2.74, 6.5], [1.52, 0.79, 6.75], [0.93, 1.89, 4.54], [4.65, 7.64, 5.0], [8.68, 3.47, 8.62], [4.4, 4.13, 6.38], [4.74, 1.6, 6.36], [8.0, 9.39, 0.02], [10.24, 3.16, 0.6], [3.0, 2.61, 7.91], [0.89, 9.73, 1.25], [3.01, 0.36, 4.71], [9.79, 7.62, 1.04], [0.59, 9.74, 3.8], [9.37, 0.44, 5.85], [5.81, 2.65, 0.6], [6.98, 4.79, 1.68], [3.11, 6.47, 6.61], [6.54, 3.66, 5.21], [0.32, 6.2, 6.42], [2.12, 0.16, 9.03], [0.76, 2.37, 8.7], [9.61, 0.93, 10.13], [2.42, 3.38, 1.43], [4.44, 8.12, 2.51], [4.7, 0.29, 2.85], [3.36, 6.15, 3.38], [0.27, 6.92, 3.53], [1.72, 8.22, 7.61], [6.0, 6.38, 3.19], [0.39, 6.61, 8.96], [7.64, 1.12, 1.43], [5.02, 6.21, 0.72], [2.95, 6.55, 9.51], [6.22, 5.95, 5.95], [3.57, 1.71, 10.27], [1.58, 4.53, 9.61], [5.08, 5.92, 8.24], [0.07, 4.44, 4.5], [2.22, 8.1, 4.8], [3.61, 9.4, 6.65], [3.37, 9.57, 0.86], [6.63, 2.61, 2.93], [8.15, 9.86, 7.94], [8.99, 5.33, 0.04], [4.51, 2.57, 4.18]], "P": [[2.95, 5.51, 1.21], [2.77, 2.35, 5.68], [6.57, 4.17, 7.42], [9.02, 9.63, 1.97], [4.91, 4.91, 4.37], [8.4, 6.61, 5.84], [4.13, 0.7, 8.37], [1.86, 8.38, 9.88], [0.73, 3.17, 2.82], [8.65, 7.49, 9.36], [9.28, 1.33, 7.93], [1.4, 1.5, 0.38], [2.6, 9.3, 2.94], [7.99, 3.13, 0.5], [0.69, 9.19, 5.99], [5.31, 8.33, 0.44], [6.33, 8.46, 3.89], [5.07, 7.82, 7.11], [1.76, 5.9, 4.81], [4.31, 2.2, 2.03], [6.6, 1.53, 4.85], [8.92, 5.91, 2.19], [3.16, 4.84, 8.1], [0.13, 4.6, 7.95]]}}, "density": {"method": "The volume that VASP's r²SCAN gave after the learned potential's quench.", "known_error": "Against 31 measured amorphous metals it was 3% high on average, and its root-mean-square error in a change was 9%.", "g_per_cm3": 7.98}}